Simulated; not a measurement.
{"formula": "KTeS3", "space_group": "P-1", "property": "relaxed structure and formation energy", "method": {"name": "r²SCAN+rVV10", "program": "dft"}, "notes": ["The values with spin–orbit coupling rest on a further run, with no atom moved. All the others leave it out.", "The hull is built from a list of measured and predicted phases of these elements, in the same method. Most of those were relaxed by a learned potential and then loosely by DFT, which in a few left the potential's cell as it was.", "A label such as S1 counts that element's sites, in the structure's order.", "The formation energy is relative to bcc K, trigonal Te and orthorhombic S₈.", "The gap in r²SCAN+rVV10 is typically 20 to 30% too narrow, by our tests."], "caution": "Some of these results are doubtful; see the notes after them.", "structure": {"cell": {"a": 6.737, "b": 6.191, "c": 8.071, "alpha": 113.75, "beta": 107.01, "gamma": 67.97}, "sites": [["K", "2i", 0.0662, 0.2985, 0.1766], ["Te", "2i", 0.2866, -0.0037, 0.6247], ["S", "2i", 0.0594, 0.8451, 0.2714], ["S", "2i", 0.3196, 0.3349, 0.5893], ["S", "2i", 0.5086, 0.8567, 1.0419]], "relaxed_in": "r²SCAN+rVV10", "before_relaxation": {"source": "a calculated one from the Alexandria database", "space_group": "P-1", "cell": {"a": 5.917, "b": 7.546, "c": 7.89, "alpha": 109.24, "beta": 106.82, "gamma": 91.16}, "sites": [["K", "2i", 0.1059, 0.3495, 0.2197], ["Te", "2i", 0.3094, 0.105, 0.6783], ["S", "2i", 0.07, 0.9342, 0.2801], ["S", "2i", 0.3512, 0.4144, 0.6875], ["S", "2i", 0.4763, 0.8522, 0.9635]]}}, "values": {"formation_energy_eV_per_atom": -0.515, "energy_above_hull_meV_per_atom": 17, "cohesive_energy_eV_per_atom": 3.05, "band_gap_eV": 1.46, "gap_is_direct": false, "least_direct_gap_eV": 1.57, "density_g_per_cm3": 3.1, "volume_Å3_per_atom": 28.17, "magnetic_order": "none", "formation_energy_with_spin_orbit_eV_per_atom": -0.508, "band_gap_with_spin_orbit_eV": 1.45, "least_direct_gap_with_spin_orbit_eV": 1.55, "dimensions_of_bonding": 3, "is_polar": false, "nearest_neighbours_Å": {"S–S": 2.1, "Te–S": 2.32, "K–S": 3.14}, "neighbours": {"K": "7 S at 3.14 to 3.43 Å [1 more S at 4.06 Å]", "Te": "4 S at 2.32 to 2.78 Å", "S1": "2 Te at 2.42 and 2.78 Å (93° apart) and 3 K (1 at 3.14, 1 at 3.21 and 1 at 3.28 Å)", "S2": "1 Te at 2.32 Å and 2 K at 3.23 and 3.24 Å", "S3": "1 S at 2.10 Å, 1 Te at 2.60 Å (S–S–Te 98°) and 2 K at 3.31 and 3.43 Å"}, "shortest_distances_of_other_pairs_Å": {"K–K": 3.88}, "lowest_mixture_of_other_formulas": [{"formula": "K2TeS3", "space_group": "P2_1/c", "share_of_atoms": 0.6, "formation_energy_eV_per_atom": -0.886, "structure_is_from": "the Materials Project"}, {"formula": "S", "share_of_atoms": 0.3}, {"formula": "Te", "share_of_atoms": 0.1}], "energy_above_that_mixture_meV_per_atom": 17}, "notes_on_the_results": {"notes": ["DFT reaches this structure both by itself and after a learned potential has taken the relaxation's first steps. No distortion of lower symmetry was looked for, except any that an order of spins or orbitals brings, so the crystal may be unstable against one.", "The crystal's relaxation moved far from the starting structure.", "Through its 4 S, Te shares an edge with 1 Te. That count leaves out K.", "No moments survive from a start with parallel spins.", "The band gap is indirect, from a point near k = (0.11, −0.48, 0.4) to a point near k = (0.6, 0.51, −0.24). The least direct gap lies at a point near k = (0.24, 0.5, −0.64). Here k is in the reciprocal axes of the conventional cell."], "on_the_method": {"known_error": "On compounds with a large volume per atom in our tests, it missed measured formation enthalpies by 0.06 eV per atom and volumes by 1.7% on average. Its competing phases and elements may have used any of our builds. Put on one zero, their energies agreed within 0.13 meV per atom in nine of ten, but about one magnetic run in fifty ended in another state."}}, "run_times": {"relaxation_and_ground_state": ["The learned potential PET-MAD, first guess at the structure, which DFT may not use (10 atoms): 13 s on 4 vCPUs (AMD EPYC).", "r²SCAN+rVV10 single point, 3 runs (10 atoms): from 4 s (144 k-points) to 8 s (36 k-points, spin-polarised) on 16 vCPUs, summing to 19 s.", "r²SCAN+rVV10 single point (10 atoms, 24 k-points): 10 s on 4 vCPUs (Intel Xeon).", "r²SCAN+rVV10 relaxation, 3 runs (10 atoms): from 3 s (24 k-points, 2 steps) to 24 s (36 k-points, 20 steps) on 16 vCPUs, summing to 37 s.", "r²SCAN+rVV10 single point with band energies, 3 runs (10 atoms, 48 k-points): from 6 s (bands at 156 k-points) to 15 s (bands at 89 k-points) on 16 vCPUs (Intel Xeon), summing to 28 s.", "r²SCAN+rVV10+SOC single point with band energies (10 atoms, 24 k-points, bands at 16 k-points): 9 s on 16 vCPUs (Intel Xeon).", "Together these used 26 vCPU-minutes."]}}